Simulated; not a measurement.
{"formula": "Mn4FeO8", "space_group": "C2/m", "property": "magnetic ordering temperature, exchange couplings and magnons", "method": {"name": "r²SCAN linear response, with a classical Monte Carlo", "program": "The DFT code and UppASD 6.0.2"}, "notes": ["These values belong to the calculated collinear order, which may well not be the real one, and another order would have others.", "The spins are turned slightly, with all the electrons free to relax, and the energy is mapped on E = −Σ J e·e over pairs of unit vectors, so a positive J favours parallel spins.", "The response leaves out the U with which the crystal was relaxed.", "The model leaves out anisotropy, which can hold a collinear order against a small gain.", "The Curie–Weiss temperature is much rougher than an ordering temperature, and can have the wrong sign where couplings compete.", "A coupling's neighbours are the number of such pairs that an atom of its first site has, on average.", "An element's sites are numbered as they come in the structure.", "The remaining notes are on the crystal's structure and ground state.", "In our tests on oxides, the gap in r²SCAN with a U missed measured ones by 0.5 eV on average, and was about as often too wide as too narrow.", "r²SCAN+U can choose the wrong magnetic order, or give one to a crystal that really has none."], "caution": "Some of these results are doubtful; see the notes after them.", "structure": {"cell": {"a": 10.406, "b": 5.741, "c": 6.092, "beta": 123.7}, "sites": [["Mn", "2a", 0, 0, 0], ["Mn", "2d", 0, 0.5, 0.5], ["Mn", "4e", 0.25, 0.25, 0], ["Fe", "2b", 0, 0.5, 0], ["O", "4i", 0.2588, 0, 0.2154], ["O", "4i", 0.2644, 0, 0.809], ["O", "8j", 0.0288, 0.2463, 0.8051]], "relaxed_in": "r²SCAN+U (U = 1.7 eV on Mn and 2.5 eV on Fe)", "starting_structure": "a calculated one from the Materials Project"}, "values": {"curie_temperature_K": null, "mean_field_temperature_K": null, "curie_weiss_temperature_K": -82, "model_keeps_the_order": false, "magnon_bandwidth_meV": null, "mean_spins_with_what_they_induce_μB": {"Mn1": 4.13, "Mn2": 4.77, "Mn3": 2.98, "Fe": 4.85}, "chief_couplings": [{"pair": "Mn1–Fe", "distance_Å": 2.87, "neighbours": 2, "spins": "opposed", "J_meV": -17.0}, {"pair": "Mn3–Mn3", "distance_Å": 2.87, "neighbours": 2, "spins": "parallel", "J_meV": 5.1}, {"pair": "Mn1–Mn3", "distance_Å": 2.97, "neighbours": 4, "spins": "parallel", "J_meV": 3.8}, {"pair": "Mn3–Fe", "distance_Å": 2.97, "neighbours": 2, "spins": "opposed", "J_meV": -10.9}, {"pair": "Mn2–Fe", "distance_Å": 3.05, "neighbours": 2, "spins": "opposed", "J_meV": -9.9}, {"pair": "Mn2–Mn3", "distance_Å": 3.05, "neighbours": 4, "spins": "parallel", "J_meV": -4.0}, {"pair": "Mn1–Mn2", "distance_Å": 4.19, "neighbours": 4, "spins": "parallel", "J_meV": 15.6}, {"pair": "Mn1–Mn2", "distance_Å": 4.33, "neighbours": 2, "spins": "parallel", "J_meV": -6.9}]}, "ground_state": {"method": "r²SCAN+U", "program": "dft", "energy_above_hull_meV_per_atom": 92, "magnetic_order": "ferrimagnetic"}, "notes_on_the_results": {"notes": ["In this calculation it is an insulator, with a gap of 0.20 eV. That is judged on a k-mesh, between whose points so narrow a gap may close. The moment on O1 (0.15 μB) counts as induced, and not as a spin. Induced moments are by Hirshfeld's partitioning.", "All of one atom's couplings add up to: Mn1 +110, Mn2 +46.8, Mn3 +28.9, Fe +89.1 meV. In such a sum each counts as positive where it favours this order. The model fades them out between 7 and 14 Å, and each sum is of the faded ones, though the chief couplings are given whole. In the model, parallel spins lie 39 meV per spin above this order, with the structure held.", "Cooled in UppASD, the model ends in a spiral or canted state, 1.2 meV per spin below this order. That gain is 3.7% of the cooled state's energy. In that state the Mn2–Mn3 pairs at 3.05 Å that are parallel in this order have a mean cosine of +0.43, and the Mn1–Mn2 pairs at 4.33 Å that are parallel in this order have a mean cosine of −0.38.", "In a classical Monte Carlo (UppASD) the cooled state orders at 203 K, against 337 K in mean field. Since that state isn't the collinear order that was calculated, neither of its temperatures is given as a value. Couplings from small turns may not hold so far from the calculated order, so they suggest only that turning some spins would lower it. In a ferrimagnet the Curie–Weiss temperature describes only the susceptibility far above the transition, and says little about the transition itself.", "The response is on a k-mesh of 196 points, with a smearing of 0.05 eV. The DFT code warned that this smearing is too wide for a gap on that mesh, so the couplings may be far from those at 0 K.", "With the same couplings, quantum spins that all had one S would have mean-field and Curie–Weiss temperatures (S + 1)/S times as large as these classical ones. But the model's moments differ in size, and if the real spins do too, no such factor holds.", "For Cr, Mn, Fe and Ni, r²SCAN's couplings are usually too strong (judging by Alaei et al., arXiv:2504.15764). Classical spins order too low, which partly hides that in the temperature."]}, "run_times": {"this_property": ["r²SCAN single point (13 atoms, 120 k-points, spin-polarised, light settings): 45 s on 4 vCPUs (AMD EPYC).", "r²SCAN single point with exchange couplings (13 atoms, 196 k-points, spin-polarised): 2.9 min on 16 vCPUs (Intel Xeon).", "UppASD, classical Heisenberg Monte Carlo temperature scan with the model's ground state (5 spins and 955 couplings per cell, supercells of some thousands of spins): 3.3 min on 2 vCPUs (AMD EPYC).", "Together these used 57 vCPU-minutes."]}}